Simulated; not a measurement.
{"formula": "La9In3O2", "space_group": "P-3m1", "property": "relaxed structure and formation energy", "method": {"name": "r²SCAN", "program": "dft", "known_error": "On alloys and other crystals with few anions or none in our tests, it missed measured formation enthalpies by 0.05 eV per atom and volumes by 1.5% on average. Its competing phases and elements may have used one too. Put on one zero, their energies agreed within 0.13 meV per atom in nine of ten, but about one magnetic run in fifty ended in another state."}, "notes": ["A learned potential took the relaxation's first steps, and DFT finished it. No distortion of lower symmetry was looked for, except any that an order of spins or orbitals brings, so the crystal may be unstable against one.", "The hull is built from a list of measured and predicted phases of these elements, in the same method. Most of those were relaxed by a learned potential and then loosely by DFT, which in a few left the potential's cell as it was.", "The states at the Fermi level are averaged over about 0.1 eV.", "A label such as La1 counts that element's sites, in the structure's order.", "The formation energy is relative to double hcp La, tetragonal In and O₂ molecules.", "Our list of phases has no other structure of this formula, so none was compared."], "caution": "Some of these results are doubtful; see the notes after them.", "structure": {"cell": {"a": 7.235, "c": 8.888}, "sites": [["La", "3e", 0.5, 0, 0], ["La", "6i", 0.1703, 0.8297, 0.332], ["In", "1a", 0, 0, 0], ["In", "2d", "1/3", "2/3", 0.6667], ["O", "2d", "1/3", "2/3", 0.1577]], "relaxed_in": "r²SCAN", "before_relaxation": {"source": "a calculated one from the Alexandria database", "space_group": "P-3m1", "cell": {"a": 7.241, "c": 8.869}, "sites": [["La", "3e", 0.5, 0, 0], ["La", "6i", 0.1692, 0.8308, 0.3307], ["In", "1a", 0, 0, 0], ["In", "2d", "1/3", "2/3", 0.6665], ["O", "2d", "1/3", "2/3", 0.1585]]}}, "values": {"formation_energy_eV_per_atom": -1.193, "energy_above_hull_meV_per_atom": 59, "cohesive_energy_eV_per_atom": 4.64, "band_gap_eV": 0.0, "states_at_fermi_level_per_eV_per_atom": 0.69, "unenhanced_sommerfeld_coefficient_mJ_per_K2_per_mol_of_atoms": 1.62, "density_g_per_cm3": 6.7, "volume_Å3_per_atom": 28.78, "magnetic_order": "antiferromagnetic", "kind_of_order_is_decided_in_this_method": true, "net_moment_μB_per_formula_unit": 0.0, "dimensions_of_bonding": 3, "is_polar": false, "nearest_neighbours_Å": {"La–O": 2.52, "La–In": 3.61}, "neighbours": {"La1": "2 O at 2.52 Å (180° apart), 8 La (4 at 3.60 and 4 at 3.62 Å) and 4 In at 3.62 Å", "La2": "1 O at 2.56 Å, 8 La at 3.54 to 3.70 Å and 4 In (1 at 3.61, 2 at 3.62 and 1 at 3.64 Å)", "In1": "12 La (6 at 3.62 and 6 at 3.64 Å) [cuboctahedron]", "In2": "12 La (3 at 3.61 and 9 at 3.62 Å) [cuboctahedron]", "O": "6 La (3 at 2.52 and 3 at 2.56 Å) [OLa₆ octahedron]"}, "lowest_mixture_of_other_formulas": [{"formula": "La3InO", "space_group": "Pm-3m", "share_of_atoms": 0.714, "formation_energy_eV_per_atom": -1.595, "structure_is_by_analogy": true}, {"formula": "La3In", "space_group": "P6_3/mmc", "share_of_atoms": 0.286, "formation_energy_eV_per_atom": -0.392, "structure_is_by_analogy": true}], "energy_above_that_mixture_meV_per_atom": 59}, "notes_on_the_results": {"notes": ["The La₃In in the mixture lies 6 meV per atom below a measured form, which is in space group Pm-3m (COD 1538828).", "Only some starts reach its moments, and DFT often gives such a metal moments that the real one lacks, so this one's may not be real.", "In its magnetic order, a distortion strains the crystal by up to 0.7% and shifts atoms by up to 0.04 Å, which is averaged out in the structure that is given. Before that averaging, 2/3 of La2 has 1 O at 2.56 Å and 1/3 has 1 O at 2.58 Å."]}, "run_times": {"relaxation_and_ground_state": ["The learned potential PET-MAD, first guess at the structure, which DFT may not use (14 atoms): 9 s on 4 vCPUs (Intel Xeon).", "r²SCAN single point, 7 runs (14 atoms): from 18 s (100 k-points, light settings) to 1.7 min (100 k-points, spin-polarised, light settings) on 4 vCPUs (AMD EPYC), summing to 5.0 min.", "r²SCAN single point, 6 runs: from 15 s (14 atoms, 288 k-points) to 98 s (28 atoms, 144 k-points, spin-polarised) on 16 vCPUs (AMD EPYC), summing to 4.5 min.", "r²SCAN relaxation, 2 runs (spin-polarised, 5 steps): 34 s (14 atoms, 135 k-points) and 89 s (28 atoms, 45 k-points) on 16 vCPUs (AMD EPYC).", "r²SCAN single point with band energies (28 atoms, 144 k-points, bands at 102 k-points, spin-polarised): 3.5 min on 16 vCPUs (AMD EPYC).", "Together these used 3.0 vCPU-hours."]}}